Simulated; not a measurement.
{"formula": "Fe3Al", "space_group": "I4/mmm", "property": "orbital make-up of the electronic states", "method": {"name": "r²SCAN, with Löwdin's projections of the states", "program": "our DFT code", "known_error": "In our tests on 61 crystals, our DFT code and VASP agreed within 0.05 eV on a centre and 1 point on a share nine times in ten, but another choice of orbitals often changes a share by 10 to 60% of itself, and typically moves a centre by 0.1 eV, or by 0.3 for an early metal's d and 0.7 for a metal's p."}, "notes": ["Our DFT code projects the states on free atoms' orbitals, made orthogonal by Löwdin's method, and our own script averages over energy, so counts and shares are approximate.", "A shell's centre is the mean energy of the middle 80% of its filled states, over all its element's atoms, and its marks are the means around their 10% and 90% points. Its count includes its share of the bonds, so a formally empty shell has one too.", "Energies are from the Fermi level, and states are counted down to −12 eV, or −17 for Al 3p. A shell may have gaps between its marks, so its centre is a mean and needn't be a level. Weight in a distant band can pull a mark far out, and the centre too.", "Densities of states are of both spins, and are converged to about 5%, except beside narrow peaks and in dips. Those at the Fermi level are averaged over about 0.1 eV, so beside a steep edge they take in its tail.", "The rest of the states lies in shells that aren't named, such as most elements' outer s, or in no orbital, as between the atoms. Most metals' empty p shells aren't projected on, so their neighbours' counts and shares take in part of that weight.", "The remaining notes are on the crystal's structure and ground state.", "r²SCAN puts the magnetic metals Cr, Fe and Co too low in energy beside many of their compounds, so one that has been made can seem unstable, most of all where that element is among its competing phases.", "r²SCAN can give a metal moments that are too large, or that the real one lacks, and can choose the wrong order."], "caution": "The crystal's structure or ground state is in some doubt; see the notes after the results.", "structure": {"cell": {"a": 3.896, "c": 6.393}, "sites": [["Fe", "2a", 0, 0, 0], ["Fe", "4d", 0, 0.5, 0.25], ["Al", "2b", 0, 0, 0.5]], "relaxed_in": "r²SCAN", "starting_structure": "a calculated one from the Open Quantum Materials Database"}, "values": {"filled_shells": {"Fe 3d": {"electrons_per_atom": 6.8, "centre_eV": -2.59, "lower_mark_eV": -4.6, "upper_mark_eV": -0.9}, "Al 3p": {"electrons_per_atom": 2.7, "centre_eV": -3.71, "lower_mark_eV": -6.5, "upper_mark_eV": -1.1}}, "states_at_the_fermi_level_per_eV_per_atom": 0.53, "mean_states_per_eV_per_atom_in_ranges_from_the_fermi_level": {"−1.5 to 0 eV": 0.94, "−0.3 to 0 eV": 0.65, "0 to 0.3 eV": 0.66, "0 to 1.5 eV": 0.55}, "shares_at_the_fermi_level_percent": {"Fe 3d": 75, "Al 3p": 12, "the rest": 13}, "states_at_the_fermi_level_per_eV_per_atom_of_its_element": {"Fe 3d": 0.53, "Al 3p": 0.25}}, "ground_state": {"method": "r²SCAN", "program": "our DFT code", "energy_above_hull_meV_per_atom": 30, "magnetic_order": "ferromagnetic"}, "notes_on_the_results": {"notes": ["Within 1.5 eV of the Fermi level the density of states, per eV and atom and averaged over about 0.1 eV, is highest (1.58) at −1.45 eV. Within 1.5 eV of the Fermi level it is lowest (0.35) at +1.05 eV.", "The remaining notes are on the crystal's structure and ground state.", "The crystal lies 30 meV per atom above another structure of this formula, one from our own calculations in space group R-3m."]}, "run_times": {"this_property": ["Our DFT code, r²SCAN single point with density of states (4 atoms, 11×11×11 k-mesh, 21×21×21 k-mesh for the density of states, spin-polarised): 18 s on 16 vCPUs (AMD EPYC)."]}}